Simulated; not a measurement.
{"formula": "BaAl2Ti2O8", "space_group": "P-3", "property": "electronic permittivity and Born charges", "method": {"name": "HSE06 perturbation theory, with the ions held, on the structure from r²SCAN", "program": "dft", "known_error": "In our tests of HSE06 on 19 crystals without moments, the electronic permittivity was typically 2% from the measured one, and at worst 35% too low."}, "notes": ["The indices and the reflectance, at normal incidence, hold well below the gap and above the vibrations, and the polarisability is by Clausius and Mossotti's relation. A single permittivity is a mean over directions, and the single index and the reflectance follow from the mean electronic permittivity. The principal indices are listed lowest first, and the birefringence is their spread.", "Tensors have x along a and y in the plane of a and b, and a Born tensor is that of the atom at its site's listed position, with a row for each direction of the field. An element's sites are numbered in the structure's order.", "The structure's stability wasn't tested in HSE06.", "The remaining notes are on the crystal's structure and ground state.", "In a wide-gap oxide of Ti, V, Nb, Ta, Mo or W, the gap in r²SCAN is typically 0 to 15% below the measured edge of absorption, by our tests."], "structure": {"cell": {"a": 5.543, "c": 7.996}, "sites": [["Ba", "1a", 0, 0, 0], ["Al", "2d", "1/3", "2/3", 0.2791], ["Ti", "2d", "1/3", "2/3", 0.716], ["O", "2d", "1/3", "2/3", 0.4961], ["O", "6g", 0.0062, 0.4122, 0.2012]], "relaxed_in": "r²SCAN", "starting_structure": "a calculated one, made by putting other elements into a structure from the Materials Project or the Crystallography Open Database and relaxing it with the learned potential PET-OMat"}, "values": {"electronic_permittivity": 2.8, "refractive_index": 1.67, "principal_refractive_indices": [1.67, 1.67, 1.677], "birefringence": 0.007, "reflectance_below_the_gap": 0.063, "electronic_polarisability_Å3_per_formula_unit": 19.0, "electronic_permittivity_tensor": [[2.79, 0, 0], [0, 2.79, 0], [0, 0, 2.81]], "born_charges_e": [{"site": "Ba", "mean": 2.78, "tensor": [[2.71, -0.2, 0], [0.2, 2.71, 0], [0, 0, 2.91]]}, {"site": "Al", "mean": 2.95, "tensor": [[3.02, 0.3, 0], [-0.3, 3.02, 0], [0, 0, 2.81]]}, {"site": "Ti", "mean": 3.54, "tensor": [[3.49, -0.05, 0], [0.05, 3.49, 0], [0, 0, 3.65]]}, {"site": "O1", "mean": -1.82, "tensor": [[-1.0, -0.03, 0], [0.03, -1.0, 0], [0, 0, -3.46]]}, {"site": "O2", "mean": -2.02, "tensor": [[-2.94, -0.59, 0.51], [-0.51, -1.64, -0.13], [0.5, -0.23, -1.48]]}]}, "ground_state": {"method": "r²SCAN", "program": "dft", "energy_above_hull_meV_per_atom": 60, "magnetic_order": "none"}, "run_times": {"this_property": ["HSE06 single point (13 atoms, 18 k-points): 9 s on 16 vCPUs (Intel Xeon).", "HSE06 DFPT permittivity and Born charges with their ground state (13 atoms, 18 k-points, further k-points of its own for the field's response): 77 s on 16 vCPUs (Intel Xeon).", "Together these used 23 vCPU-minutes."]}}